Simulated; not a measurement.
{"formula": "C2H6O", "space_group": "Pc", "property": "band gap", "method": {"name": "HSE06, without phonons or spin–orbit coupling, but for the values that name the coupling", "program": "dft", "known_error": "In our tests on crystals of molecules or rare-gas atoms, HSE06's gap was 2 to 4.6 eV narrower than our G₀W₀'s and 3.8 narrower than one measured band gap, though 0.3 above one edge of absorption."}, "notes": ["Coordinates of k are in the reciprocal axes of the conventional cell."], "values": {"band_gap_eV": 7.73, "gap_type": "indirect", "valence_top_at": "zone-boundary point k = (0, 0.5, 0)", "conduction_bottom_at": "Γ", "least_direct_gap_eV": 7.77, "least_direct_gap_at": "Γ", "band_gap_with_spin_orbit_eV": 7.73}, "structure": {"cell": {"a": 5.21, "b": 6.717, "c": 8.084, "beta": 104.67}, "sites": [["C", "2a", 0, 0.1932, 0], ["C", "2a", 0.2057, 0.2288, 0.9004], ["C", "2a", 0.5251, 0.2353, 0.5475], ["C", "2a", 0.5801, 0.2722, 0.3755], ["H", "2a", 0.0588, 0.0699, 0.0898], ["H", "2a", 0.1426, 0.3463, 0.8054], ["H", "2a", 0.2352, 0.0934, 0.8328], ["H", "2a", 0.3136, 0.211, 0.5329], ["H", "2a", 0.3959, 0.2716, 0.9859], ["H", "2a", 0.4596, 0.3962, 0.31], ["H", "2a", 0.585, 0.364, 0.6312], ["H", "2a", 0.5283, 0.1407, 0.2933], ["H", "2a", 0.6352, 0.1054, 0.6091], ["H", "2a", 0.8092, 0.1523, 0.913], ["H", "2a", 0.8933, 0.3342, 0.2876], ["H", "2a", 0.9301, 0.481, 0.0242], ["O", "2a", 0.8565, 0.3148, 0.4006], ["O", "2a", 0.9677, 0.3625, 0.0994]], "relaxed_in": "r²SCAN+rVV10", "starting_structure": "a measured one from the Crystallography Open Database"}, "ground_state": {"method": "r²SCAN+rVV10", "program": "dft", "energy_above_hull_meV_per_atom": 95, "band_gap_eV": 6.46, "magnetic_order": "none"}, "notes_on_the_results": {"notes": ["Spin–orbit coupling doesn't change the gap in r²SCAN on this structure, and so is taken not to change HSE06's.", "The remaining notes are on the crystal's structure and ground state.", "Its volume ends 8% smaller than in the measured structure from which it began. The calculation leaves out thermal and zero-point expansion."]}, "run_times": {"this_property": ["HSE06 single point with band energies (36 atoms, 24 k-points, bands at 4 k-points): 27 s on 16 vCPUs (AMD EPYC).", "r²SCAN single point (36 atoms, 36 k-points): 12 s on 4 vCPUs (AMD EPYC).", "r²SCAN single point (36 atoms, 144 k-points): 15 s on 16 vCPUs (AMD EPYC).", "r²SCAN single point with band energies, 2 runs (36 atoms, 36 k-points): 6 s (bands at 19 k-points) and 10 s (bands at 100 k-points) on 16 vCPUs (AMD EPYC).", "r²SCAN+SOC single point with band energies (36 atoms, 36 k-points, with a search for the band edges over many further k-points): 44 s on 16 vCPUs (AMD EPYC).", "Together these used 28 vCPU-minutes.", "Of these, the runs added for a study of the band edges with spin–orbit coupling (methods run: r²SCAN, r²SCAN+SOC) used 21 vCPU-minutes.", "A calculation may also rest on runs that weren't added for it."]}}